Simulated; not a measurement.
{"formula": "Ca3PbO", "space_group": "Pm-3m", "property": "electric field gradients and quadrupole couplings", "method": {"name": "r²SCAN", "program": "dft", "known_error": "In our tests on 74 crystals, 83 quadrupole couplings of various elements lay typically 10% from the measured ones, and within 25% four times in five, though small ones can be far off."}, "notes": ["The gradients are for atoms at rest. Vzz is the tensor's principal value of largest size. A coupling is the size of eQVzz/h, for the isotope's tabulated quadrupole moment Q (Stone, IAEA, INDC(NDS)-0833, 2021).", "Spin–orbit coupling is left out, which can move the gradients at and beside Pb. In our tests it moved some heavy elements' by next to nothing, and Bi's in Bi₂Se₃ by over half.", "The remaining notes are on the crystal's structure and ground state.", "Without spin–orbit coupling, the gap in r²SCAN of a compound of Pb, Bi or Po can be far wider than the real one, as it is in PbTe and Bi₂Te₃.", "With spin–orbit coupling a gap in r²SCAN is usually too narrow, so it needn't be nearer the real one than the gap without."], "structure": {"cell": {"a": 4.837}, "sites": [["Ca", "3c", 0, 0.5, 0.5], ["Pb", "1a", 0, 0, 0], ["O", "1b", 0.5, 0.5, 0.5]], "relaxed_in": "r²SCAN", "starting_structure": "a measured one from the Crystallography Open Database"}, "values": {"sites": {"Ca": {"Vzz_1e21_V_per_m2": -3.04, "asymmetry": 0.0, "Vzz_axis": "along ⟨100⟩ (towards a neighbouring O)", "isotope": "43Ca", "quadrupole_coupling_size_MHz": 3.0, "highest_NQR_line_MHz": 0.642}, "Pb": {"Vzz_1e21_V_per_m2": 0.0}, "O": {"Vzz_1e21_V_per_m2": 0.0}}}, "ground_state": {"method": "r²SCAN", "program": "dft", "energy_above_hull_meV_per_atom": 0, "magnetic_order": "none"}, "notes_on_the_results": {"notes": ["Among the atoms of Ca, Vzz lies along 3 different directions."]}, "run_times": {"this_property": ["r²SCAN single point with electric field gradients (5 atoms, 500 k-points): 5 s on 4 vCPUs (AMD EPYC)."]}}